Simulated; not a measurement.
{"formula": "Rb2HfF6", "space_group": "P-3m1", "property": "electronic permittivity and Born charges", "method": {"name": "HSE06 perturbation theory, with the ions held, on the structure from r²SCAN", "program": "dft", "known_error": "In our tests of HSE06 on 19 crystals without moments, the electronic permittivity was typically 2% from the measured one, and at worst 35% too low."}, "notes": ["The indices and the reflectance, at normal incidence, hold well below the gap and above the vibrations, and the polarisability is by Clausius and Mossotti's relation. A single permittivity is a mean over directions, and the single index and the reflectance follow from the mean electronic permittivity. The principal indices are listed lowest first, and the birefringence is their spread.", "Tensors have x along a and y in the plane of a and b, and a Born tensor is that of the atom at its site's listed position, with a row for each direction of the field.", "The structure's stability wasn't tested in HSE06.", "The values leave out spin–orbit coupling.", "The remaining notes are on the crystal's structure and ground state.", "The gap of a halide in r²SCAN is typically 25 to 35% too narrow, by our tests."], "structure": {"cell": {"a": 6.106, "c": 4.773}, "sites": [["Rb", "2d", "1/3", "2/3", 0.3032], ["Hf", "1a", 0, 0, 0], ["F", "6i", 0.1584, 0.8416, 0.7698]], "relaxed_in": "r²SCAN", "starting_structure": "a measured one from the Crystallography Open Database"}, "values": {"electronic_permittivity": 2.08, "refractive_index": 1.44, "principal_refractive_indices": [1.433, 1.448, 1.448], "birefringence": 0.015, "reflectance_below_the_gap": 0.033, "electronic_polarisability_Å3_per_formula_unit": 9.75, "electronic_permittivity_tensor": [[2.1, 0, 0], [0, 2.1, 0], [0, 0, 2.05]], "born_charges_e": [{"site": "Rb", "mean": 1.27}, {"site": "Hf", "mean": 4.3, "tensor": [[4.38, 0, 0], [0, 4.38, 0], [0, 0, 4.13]]}, {"site": "F", "mean": -1.14, "tensor": [[-1.31, 0.27, 0.41], [0.27, -0.99, -0.24], [0.41, -0.24, -1.11]]}]}, "ground_state": {"method": "r²SCAN", "program": "dft", "energy_above_hull_meV_per_atom": 0, "magnetic_order": "none"}, "run_times": {"this_property": ["HSE06 single point (9 atoms, 18 k-points): 6 s on 16 vCPUs (Intel Xeon).", "HSE06 DFPT permittivity and Born charges with their ground state (9 atoms, 18 k-points, further k-points of its own for the field's response): 25 s on 16 vCPUs (Intel Xeon).", "Together these used 8.3 vCPU-minutes."]}}